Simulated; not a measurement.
{"subject": "Segregation of Mo in place of Al to the (211) twin boundary of CuAl2 (θ phase)", "series": ["Guests in place of Al at the (211) twin boundary of CuAl2 (θ phase), in which the guest changes", "Mo in place of Al at the grain boundaries of CuAl2 (θ phase), in which the boundary changes"], "method": "Plane-wave PAW r²SCAN, at a cutoff of 450 eV, with no spin–orbit coupling, zero-point energy or entropy. The periodic cell has 144 sites and one guest for every 0.74 nm² of the boundary, 8.4 Å from its images. Its size is fixed, and its second boundary, whose atoms are held, is 14.1 Å away. The learned potential PET-MAD proposed forms at the boundary from 71 starts. r²SCAN relaxed 7 of those forms, mostly the likeliest to be lowest. The perfect crystal, in a cell of 96 sites, was searched likewise. Throughout, the perfect crystal included, the guest replaces one Al atom. It may prefer another sort of site, which isn't compared here. A guest beside a vacancy wasn't tried, and a large one may lie lower there. Relaxations ran to 0.015 eV/Å, looser than the program's default, on 5 k-points with a Gaussian smearing of 0.25 eV. Each energy is a single point on 27 k-points, at a smearing of 0.15 eV, with a search for lower electronic states, extrapolated to no smearing. In those the program solves a few k-points and interpolates to the rest, which isn't its default, and the search's trials take a coarser mesh. The other cells' meshes are about as dense. The other methods are such single points on r²SCAN's lowest structures, scaled to their own volume of CuAl2: PBEsol (360 eV, lengths × 1.0011) and RPBE (360 eV, lengths × 1.0199). Neighbours are an element's atoms up to 1.25 times as far as its nearest. A Bader charge is left out where the program warned that the basins are ill-defined. A segregation energy is a form's energy less that of the guest's lowest form in the perfect crystal, so a negative one means that the boundary binds it. Whether the guest would dissolve or precipitate isn't tested.", "known_errors": "In our tests on 6 cases in conducting compounds, twice the area moved the lowest segregation energy by 0.03 eV on average (3% of the mean size, and at most 0.05 eV), and the change in the work of separation by 0.02 eV on average (2% of the mean size, and at most 0.03 eV). Harder searches on other potentials found a form over 0.05 eV lower, in the bulk or at the boundary, in 1 of 20 random cases, and on the faces in 1 of 20. The wider cells were of NiAl, RuAl and TiN, the searches were in those, ZrN and TaN, and neither had a silicide or an antisite.", "lab_check": "Too few measurements could be compared to pass or fail our segregation energies in conducting compounds. Against the only one, a loosely measured free energy in NiAl, r²SCAN bound the guest too strongly, by 438% of the measured size.", "clean_boundary": {"method": "r²SCAN", "crystal": "θ phase", "disorientation_deg": 68.16, "energy_J_m2": 0.283, "excess_volume_A": -0.0, "work_of_separation_J_m2": 2.2, "roomiest_hole_radius_A": 2.11, "roomiest_hole_radius_in_the_bulk_A": 1.85, "repeat_in_coincidence_cells": 1, "found_by": "A search of 873 trials on interatomic potentials, ranked by the learned PET-MAD, varied the grains' slide, the boundary's number of atoms and its repeat, at the crystal's composition. r²SCAN relaxed the lowest candidates, and this is the lowest of those that ended soundly, or the simplest that ties with it."}, "in_the_perfect_crystal": [{"form": "in place of Al", "r²SCAN": {"site_without_the_guest": {"neighbours": "4 Cu at a mean 2.56 Å and 11 Al at a mean 3.04 Å", "Voronoi_volume_A3": 15.6}, "guest_off_that_site_A": 0.41, "guest_to_neighbours_A": {"Al": [2.54, 2.87, 2.87, 2.88, 2.88, 2.91, 2.92, 3.01, 3.01], "Cu": [2.75, 2.75, 2.76, 2.76]}, "guest_Voronoi_volume_A3": 15.7, "largest_move_of_the_host_A": 0.24, "guest_Bader_charge_e": -0.57, "guest_Hirshfeld_moment_muB": 0.0}, "PBEsol": {"guest_Hirshfeld_moment_muB": 0.0}, "RPBE": {"guest_Hirshfeld_moment_muB": 0.0}}], "at_the_boundary": [{"form": "in place of Al, 0.7 Å from the plane", "such_places_per_nm2": 2.71, "r²SCAN": {"site_without_the_guest": {"neighbours": "5 Cu at a mean 2.59 Å and 9 Al at a mean 3.00 Å", "Voronoi_volume_A3": 15.3}, "guest_off_that_site_A": 0.63, "guest_to_neighbours_A": {"Al": [2.58, 2.64, 2.7, 2.74, 2.77, 2.87, 3.09], "Cu": [2.73, 2.79, 2.85, 2.88, 2.94, 2.99, 3.04]}, "guest_Voronoi_volume_A3": 15.3, "largest_move_of_the_host_A": 0.27, "guest_Bader_charge_e": -0.91, "guest_Hirshfeld_moment_muB": 0.0, "segregation_energy_eV": -0.88}, "PBEsol": {"guest_Hirshfeld_moment_muB": 0.0}, "RPBE": {"guest_Hirshfeld_moment_muB": 0.0}}, {"form": "in place of Al, 0.8 Å from the plane", "such_places_per_nm2": 2.71, "r²SCAN": {"site_without_the_guest": {"neighbours": "4 Cu at a mean 2.52 Å and 10 Al at a mean 3.02 Å", "Voronoi_volume_A3": 15.5}, "guest_off_that_site_A": 0.96, "guest_to_neighbours_A": {"Al": [2.54, 2.55, 2.64, 2.73, 2.79, 2.92, 2.95], "Cu": [2.75, 2.85, 2.89, 3.09, 3.1]}, "guest_Voronoi_volume_A3": 15.9, "largest_move_of_the_host_A": 0.35, "guest_Bader_charge_e": -1.52, "guest_Hirshfeld_moment_muB": 0.0, "segregation_energy_eV": -0.44}}, {"form": "in place of Al, 0.7 Å from the plane", "such_places_per_nm2": 2.71, "r²SCAN": {"site_without_the_guest": {"neighbours": "4 Cu at a mean 2.59 Å and 9 Al at a mean 2.95 Å", "Voronoi_volume_A3": 15.4}, "guest_off_that_site_A": 0.41, "guest_to_neighbours_A": {"Al": [2.59, 2.61, 2.69, 2.72, 2.77, 2.87, 2.89, 2.97, 2.99], "Cu": [2.61, 2.7, 2.93, 3.0]}, "guest_Voronoi_volume_A3": 14.8, "largest_move_of_the_host_A": 0.5, "guest_Bader_charge_e": -1.49, "guest_Hirshfeld_moment_muB": 0.0, "segregation_energy_eV": -0.43}}, {"form": "in place of Al, 1.5 Å from the plane", "such_places_per_nm2": 2.71, "r²SCAN": {"site_without_the_guest": {"neighbours": "4 Cu at a mean 2.63 Å and 10 Al at a mean 2.96 Å", "Voronoi_volume_A3": 15.4}, "guest_to_neighbours_A": {"Al": [2.61, 2.68, 2.75, 2.8, 2.81, 3.0, 3.01, 3.01, 3.08, 3.2], "Cu": [2.7, 2.77, 2.77, 2.81]}, "guest_Voronoi_volume_A3": 15.3, "largest_move_of_the_host_A": 0.25, "guest_Bader_charge_e": -0.94, "guest_Hirshfeld_moment_muB": 0.0, "segregation_energy_eV": -0.38}}, {"form": "in place of Al, 1.0 Å from the plane (the tightest site)", "such_places_per_nm2": 2.71, "r²SCAN": {"site_without_the_guest": {"neighbours": "3 Cu at a mean 2.49 Å and 10 Al at a mean 2.94 Å", "Voronoi_volume_A3": 15.2}, "guest_to_neighbours_A": {"Cu": [2.6, 2.63, 2.72], "Al": [2.64, 2.65, 2.69, 2.7, 2.81, 2.86, 2.87, 2.96, 3.0, 3.02]}, "guest_Voronoi_volume_A3": 14.6, "largest_move_of_the_host_A": 0.34, "guest_Hirshfeld_moment_muB": 0.0, "segregation_energy_eV": -0.36}}, {"form": "in place of Al, 2.8 Å from the plane", "such_places_per_nm2": 2.71, "r²SCAN": {"site_without_the_guest": {"neighbours": "4 Cu at a mean 2.58 Å and 11 Al at a mean 3.05 Å", "Voronoi_volume_A3": 15.7}, "guest_off_that_site_A": 0.66, "guest_to_neighbours_A": {"Al": [2.57, 2.73, 2.8, 2.85, 2.87, 2.91, 2.97, 3.03, 3.06], "Cu": [2.81, 2.87, 2.87, 2.93, 3.28]}, "guest_Voronoi_volume_A3": 16.2, "largest_move_of_the_host_A": 0.45, "guest_Bader_charge_e": -0.64, "guest_Hirshfeld_moment_muB": 0.0, "segregation_energy_eV": -0.26}}, {"form": "in place of Al, 1.4 Å from the plane (the roomiest site)", "such_places_per_nm2": 2.71, "r²SCAN": {"site_without_the_guest": {"neighbours": "3 Cu at a mean 2.57 Å and 10 Al at a mean 3.00 Å", "Voronoi_volume_A3": 16.5}, "guest_to_neighbours_A": {"Al": [2.67, 2.74, 2.78, 2.84, 2.84, 2.84, 2.88, 2.95, 3.11, 3.21], "Cu": [2.69, 2.7, 2.71]}, "guest_Voronoi_volume_A3": 15.7, "largest_move_of_the_host_A": 0.25, "guest_Bader_charge_e": -0.94, "guest_Hirshfeld_moment_muB": 0.0, "segregation_energy_eV": -0.16}}], "lowest_form": {"segregation_energy_eV": {"r²SCAN": -0.88, "PBEsol": -0.87, "RPBE": -0.84}, "agreement": "The methods agree on the sign. In r²SCAN, PBEsol and RPBE the boundary binds the guest. They span 0.04 eV, or 5% of the largest."}, "cohesion": {"method": "The cell is parted at the weakest cut that was found for the clean boundary (others may be as weak) by 13 Å of vacuum, with a dipole correction, and relaxed. The change in the work of separation is the guest's energy on the faces less that in its lowest form at the boundary (Rice and Wang's measure), so a positive one strengthens it and a negative one embrittles it. This is ideal brittle parting, with no plasticity, and it matters only as far as the guest gathers there. r²SCAN relaxed 4 of the potential's forms on the faces.", "lab_check": "Too few measurements could be compared to pass or fail our changes to cohesion in conducting compounds. r²SCAN had the right sign for 0 of 2 guests that mechanical tests find to strengthen NiAl's boundaries, or for 2 of 2 with the guest left where the cut finds it. No other compound was checked.", "with_the_guest_in_its_lowest_form_on_or_just_under_either_face": {"form": "in place of Al, 3.2 Å beneath the outermost plane of a face that ends in Al and Cu", "r²SCAN": {"site_without_the_guest": {"neighbours": "4 Cu at a mean 2.58 Å and 10 Al at a mean 2.97 Å", "Voronoi_volume_A3": 15.3}, "guest_to_neighbours_A": {"Al": [2.54, 2.82, 2.84, 2.86, 2.88, 2.89, 2.9, 2.95, 2.98, 3.03], "Cu": [2.74, 2.76, 2.77, 2.85]}, "guest_Voronoi_volume_A3": 15.3, "largest_move_of_the_host_A": 0.19, "guest_Bader_charge_e": -0.74, "guest_Hirshfeld_moment_muB": 0.0, "change_in_work_function_eV": 0.07, "segregation_energy_eV": -0.21}, "PBEsol": {"guest_Hirshfeld_moment_muB": 0.0}, "RPBE": {"guest_Hirshfeld_moment_muB": 0.0}, "change_in_work_of_separation_eV_per_guest": {"r²SCAN": 0.68, "PBEsol": 0.68, "RPBE": 0.62}, "at_this_coverage": {"r²SCAN": {"J_m2": 0.15, "percent_of_the_clean_work": 6.7}}, "agreement": "The methods agree on the sign. In r²SCAN, PBEsol and RPBE it raises the work of separation of the boundary. They span 0.06 eV, or 9% of the largest."}, "with_the_guest_left_where_that_cut_finds_it": {"form": "in place of Al, 0.7 Å beneath the outermost plane of a face that ends in Al and Cu, though open to the vacuum", "r²SCAN": {"site_without_the_guest": {"neighbours": "4 Cu at a mean 2.49 Å and 7 Al at a mean 3.07 Å"}, "guest_to_neighbours_A": {"Cu": [2.57, 2.58, 2.63, 2.64], "Al": [2.6, 2.83, 2.85, 2.86, 2.89, 2.97, 3.16]}, "largest_move_of_the_host_A": 0.42, "guest_Hirshfeld_moment_muB": 0.55, "change_in_work_function_eV": 0.12, "segregation_energy_eV": 0.9}, "PBEsol": {"guest_Hirshfeld_moment_muB": 0.0}, "RPBE": {"guest_Hirshfeld_moment_muB": 0.0}, "change_in_work_of_separation_eV_per_guest": {"r²SCAN": 1.78, "PBEsol": 1.64, "RPBE": 1.54}, "at_this_coverage": {"r²SCAN": {"J_m2": 0.39, "percent_of_the_clean_work": 17.6}}, "agreement": "The methods agree on the sign. In r²SCAN, PBEsol and RPBE it raises the work of this parting, which isn't the easiest. They span 0.24 eV, or 13% of the largest."}}, "structure": {"about": "The lowest form at the boundary, relaxed in r²SCAN, in Å, from the guest outwards. The boundary is normal to z.", "cell": [[6.84, -4.802, 0.0], [1.689, 9.603, 0.0], [0.0, 0.0, 28.107]], "atoms": "Mo 0.00 0.00 0.00; Al -1.40 0.40 2.13; Al 0.97 -1.17 2.16; Al 2.52 -0.57 -0.78; Cu 1.09 1.13 -2.23; Al 1.78 2.07 -0.07; Al 0.85 -2.64 -0.05; Cu -1.37 -2.20 -1.03; Cu -1.30 -2.11 1.41; Al 0.22 -1.18 -2.61; Cu -0.43 2.62 -1.11; Cu -2.85 -0.65 0.23; Cu 1.12 1.28 2.46; Cu -0.43 2.70 1.33; Al -2.54 1.72 -0.34; Al -1.27 1.41 -3.10; Al -2.80 -0.67 -2.31; Al 3.49 0.82 1.77; Cu 2.57 -0.42 -3.32; Cu 0.19 -3.75 -2.14; Cu 0.23 -3.55 2.54; Cu 2.58 -0.26 3.76; Al 1.90 3.65 2.04; Al -1.25 -2.02 3.97; Cu -2.03 4.17 0.21; Al -3.58 -1.79 2.41; Al 2.60 -2.89 -2.61; Al 0.25 0.13 4.69; Al 1.06 3.56 -2.88; Al -2.76 2.99 2.38; Al 3.42 1.93 -2.67; Al -0.41 2.75 3.92; Al 0.36 4.88 -0.42; Al 1.07 1.13 -4.72; Al 2.55 -3.97 1.66; Al -2.15 -3.37 -3.10; Al -1.96 4.12 -2.36; Al -1.26 -0.99 -4.92; Al -2.79 0.63 4.35; Al 1.75 -2.59 4.41; Al 2.57 2.22 4.37; Al 1.65 -5.32 -0.70; Al -0.49 5.18 2.16; Al 1.69 -1.55 -5.42; Al 0.21 -3.66 -4.68; Cu -1.30 1.46 -5.65; Cu -2.79 2.94 -4.49; Cu -3.64 -1.85 -4.48; Al -3.64 0.62 -5.09; Al -0.47 3.81 -5.06; Cu -3.61 -1.71 4.94; Cu 1.72 -5.19 -3.28; Cu -1.24 1.64 6.10; Cu -2.74 3.10 4.94; Cu 1.72 -5.05 3.76; Al -0.60 -4.72 4.71; Cu 0.19 -0.01 -6.81; Al 2.61 -0.17 6.30; Al 2.54 3.28 -5.43; Cu -2.13 -3.30 -5.64; Al -1.95 6.61 -0.33; Al 0.27 -2.31 6.61; Al -2.09 -0.69 6.73; Al 1.10 2.50 6.61; Cu -2.08 -3.16 6.08; Al -1.94 5.42 4.36; Cu 0.26 0.17 7.25; Al 2.54 0.85 -7.33; Al -0.65 -2.32 -7.45; Al 0.19 2.47 -7.45; Al -2.78 5.42 -5.12; Al -1.25 4.11 6.74; Al -2.15 0.33 -7.77; Al -3.64 -1.79 -7.03; Al -2.80 3.00 -7.04; Al 1.75 -4.96 6.31; Al 3.26 -2.84 7.05; Cu 1.68 -1.48 -7.98; Cu -0.65 -4.79 -6.83; Al 4.09 1.96 7.05; Al 1.71 -3.95 -7.31; Cu -0.59 -4.63 7.25; Cu 1.76 -1.29 8.42; Al -1.22 1.73 8.64; Cu 2.53 3.32 -7.98; Al 1.78 1.18 9.03; Al 0.17 0.01 -9.37; Al -1.31 5.13 -7.76; Al -2.07 -3.07 8.64; Al -0.58 -0.93 9.38; Cu 2.60 3.51 8.42; Al -3.57 -0.42 8.98; Al 0.93 -3.62 9.03; Cu 3.19 -2.95 -9.15; Al -1.30 2.71 -9.67; Al -2.15 -2.09 -9.68; Al 0.26 3.87 9.38; Cu 4.03 1.86 -9.14; Al 3.23 -0.47 -9.71; Al -2.73 4.38 8.98; Al 1.68 2.15 -10.11; Al 0.84 -2.64 -10.12; Cu 3.27 -2.75 9.59; Cu -2.14 0.39 -10.32; Al -0.67 -4.79 -9.38; Cu 4.12 2.05 9.59; Cu -2.07 0.61 10.79; Al 1.78 -1.21 10.94; Al 2.38 -5.27 -9.70; Al 0.27 1.49 11.23; Cu -1.29 5.19 -10.32; Cu -0.68 -1.16 -11.56; Al -0.58 -3.30 11.23; Al -2.94 -1.71 11.44; Cu -0.56 -0.82 11.93; Al 1.75 -0.27 -11.88; Al -2.10 3.09 11.44; Cu 0.17 3.64 -11.56; Cu -1.23 5.42 10.79; Al -0.64 1.28 -12.06; Al 3.28 0.89 11.72; Al 3.17 -2.83 -11.68; Al 4.02 1.97 -11.68; Al 0.94 -6.02 10.95; Cu 0.28 3.98 11.93; Al 2.44 -3.91 11.72; Al -1.49 -3.52 -12.06; Al -3.01 -0.66 -12.36; Al 0.91 -5.08 -11.88; Cu 1.68 2.17 -12.67; Cu 0.84 -2.63 -12.67; Al -2.17 4.15 -12.36; Cu 0.96 -2.36 12.99; Cu 1.81 2.44 12.99; Al -2.04 0.77 13.37; Al 0.93 0.18 13.65; Al 3.20 -1.62 13.71; Al -1.29 -1.88 14.01; Cu 3.31 0.80 -13.83; Al -0.44 2.92 14.01; Al 0.08 -4.62 13.65; Al -1.19 5.57 13.37; Cu 2.46 -4.00 -13.83; Al 2.35 -6.43 13.71"}, "run_times": ["relaxations with the learned potential PET-MAD, which propose the guest's sites, 3 runs (96 to 144 atoms): 80 to 256 s each on 16 vCPUs (AMD EPYC, Intel Xeon).", "r²SCAN relaxation, 16 runs (96 to 144 atoms): 84 to 883 s each on 8 vCPUs (AMD EPYC, Intel Xeon).", "r²SCAN single point, with a search for lower electronic states, in the DFT code (96 atoms): 375 s on 8 vCPUs (AMD EPYC).", "r²SCAN single point, with a search for lower electronic states, in the DFT code, 8 runs (96 to 144 atoms): 281 to 1,275 s each on 16 vCPUs (AMD EPYC, AMD EPYC 9755, Intel Xeon, Intel Xeon 6975P-C).", "PBEsol stresses of the perfect crystal, for its lattice, in the DFT code (6 atoms): 51 s on 16 vCPUs (AMD EPYC).", "PBEsol single point, with a search for lower electronic states, in the DFT code, 2 runs (96 atoms): 152 to 158 s each on 8 vCPUs (AMD EPYC, Intel Xeon).", "RPBE stresses of the perfect crystal, for its lattice, in the DFT code (6 atoms): 49 s on 16 vCPUs (AMD EPYC).", "RPBE single point, with a search for lower electronic states, in the DFT code, 2 runs (96 atoms): 138 to 316 s each on 8 vCPUs (AMD EPYC, Intel Xeon).", "r²SCAN single point, with a search for lower electronic states, in the DFT code, 4 runs (144 atoms): 36 to 55 s each on one H100.", "PBEsol single point, with a search for lower electronic states, in the DFT code, 4 runs (144 atoms): 19 to 34 s each on one H100.", "PBEsol single point, with a search for lower electronic states, in the DFT code (144 atoms): 15 s on one H200.", "RPBE single point, with a search for lower electronic states, in the DFT code, 4 runs (144 atoms): 25 to 32 s each on one H100.", "RPBE single point, with a search for lower electronic states, in the DFT code (144 atoms): 18 s on one H200.", "r²SCAN relaxation, 4 runs (144 atoms): 21 to 30 s each on one H100.", "r²SCAN single point, with a search for lower electronic states, in the DFT code (144 atoms): 44 s on one H200."]}